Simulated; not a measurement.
{"formula": "C5H6N2NiO6", "space_group": "P-1", "property": "band gap", "method": {"name": "HSE06, without phonons or spin–orbit coupling", "program": "dft", "known_error": "In our tests on 44 magnetic insulators of 3d metals, HSE06 missed the measured gap, mostly an edge of absorption, by 0.7 eV on average, and was usually too wide."}, "notes": ["Excitations within a partly filled d shell can absorb light far below this gap.", "Coordinates of k are in the reciprocal axes of the conventional cell.", "The remaining notes are on the crystal's structure and ground state.", "r²SCAN+U+rVV10 can choose the wrong magnetic order, or give one to a crystal that really has none."], "caution": "The crystal's structure or ground state is in some doubt; see the notes after the results.", "values": {"band_gap_eV": 4.6, "gap_type": "direct", "valence_top_at": "zone-boundary point k = (0, 0, 0.5)", "conduction_bottom_at": "zone-boundary point k = (0, 0, 0.5)", "least_direct_gap_eV": 4.6, "sizes_of_the_largest_moments_within_atomic_spheres_μB": {"Ni": 1.72}}, "structure": {"cell": {"a": 6.808, "b": 7.286, "c": 8.485, "alpha": 106.83, "beta": 90.27, "gamma": 112.69}, "sites": [["Ni", "2i", 0.2086, 0.2174, 0.059], ["C", "2i", 0.1323, 0.2241, 0.7214], ["C", "2i", 0.2235, 0.2352, 0.5649], ["C", "2i", 0.419, 0.2461, 0.3596], ["C", "2i", 0.4199, 0.2366, 0.5214], ["C", "2i", 0.4199, 0.7384, 0.7575], ["O", "2i", 0.0451, 0.7605, 0.2606], ["O", "2i", 0.1202, 0.8892, 0.9967], ["O", "2i", 0.2433, 0.1936, 0.8222], ["O", "2i", 0.2584, 0.524, 0.1096], ["O", "2i", 0.2414, 0.7365, 0.7187], ["O", "2i", 0.476, 0.7273, 0.8969], ["N", "2i", 0.1175, 0.2421, 0.4325], ["N", "2i", 0.2328, 0.2471, 0.3073], ["H", "2i", 0.0316, 0.7568, 0.5809], ["H", "2i", 0.1258, 0.836, 0.0915], ["H", "2i", 0.1766, 0.8218, 0.8968], ["H", "2i", 0.1627, 0.5852, 0.1651], ["H", "2i", 0.3299, 0.6014, 0.0345], ["H", "2i", 0.4558, 0.7653, 0.401]], "relaxed_in": "r²SCAN+U+rVV10 (U = 2.4 eV on Ni)", "starting_structure": "a measured one from the Crystallography Open Database"}, "ground_state": {"method": "r²SCAN+U+rVV10", "program": "dft", "energy_above_hull_meV_per_atom": 140, "band_gap_eV": 3.39, "magnetic_order": "ferromagnetic", "kind_of_order_is_decided_in_this_method": false}, "notes_on_the_results": {"notes": ["Both edges belong to the majority spin.", "The valence bands are as high at a point near k = (−0.29, 0.09, 0.5), to within 0.01 eV.", "The remaining notes are on the crystal's structure and ground state.", "The magnetic order is undecided, since the lowest states are too close to rank with confidence.", "The gap depends on the order: in r²SCAN+U+rVV10 and on the same k-points, another state, with opposed spins and no net moment, has a gap that is 0.21 eV wider."]}, "run_times": {"this_property": ["HSE06 single point with band energies (40 atoms, 18 k-points, bands at 8 k-points, spin-polarised): 40 s on 16 vCPUs (AMD EPYC)."]}}